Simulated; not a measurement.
{"formula": "BaAgScS3", "space_group": "Pnma", "property": "doping limits", "method": {"name": "r²SCAN supercells of the charged native defects, at one k-point, corrected for their size, and set against HSE06's band edges", "program": "VASP 6.6.1, with our DFT code for the band edges and the permittivity, and pydefect 0.10.1 for the correction", "known_error": "Where two crystals' limits differed by 0.75 eV or more, the one with the lower value had reached the higher measured carrier density in 26 of 26 p-type pairs, mostly against three oxides, and 36 of 47 n-type ones, and in wide gaps the limits can be too hopeful by 0.7 eV or more."}, "notes": ["The limits are from vacancies of Ag, Ba, Sc and S; interstitial Ag, Ba, Sc and S; the antisites S on Ag, S on Ba, S on Sc, Ag on S, Ba on S, Ba on Ag, Sc on S, Sc on Ag, Sc on Ba, Ag on Ba, Ag on Sc and Ba on Sc. Net charges are in brackets, with any spin. With its electrons paired, each is taken at its usual charges, or, if it has none, at growing charges of both signs, up to one that is too great for it, and beyond 4 only as far as its ions' full charges lead. Unpaired electrons are tried where one of those states has a level for them. A listed state needn't be the defect's stable one anywhere in the gap, and at a high charge may include carriers that the host traps beside it. The supercell has 72 atoms, and its images lie 10.1 Å apart. There, at one mean-value k-point, away from Γ, VASP relaxed 126 defect structures with PBEsol, and then, with r²SCAN, each defect's best at each charge that it held. A relaxation stops, often at its first step in the second functional, once it is predicted to gain under 4 meV more in the first or 8 meV in the second, and that gain is counted. One that runs out of steps may have up to 50 meV left. The size correction (after Kumagai and Oba) uses a static permittivity of 13 to 20 by axis.", "A limit is the Fermi level at which the first of these native defects costs nothing, and says nothing of whether a dopant dissolves or is shallow.", "The remaining notes are on the crystal's structure and ground state.", "r²SCAN puts Cu's and Ag's filled d levels too high, so such a compound's gap is typically 0.6 to 1.1 eV too narrow, and can close."], "structure": {"cell": {"a": 13.721, "b": 4.006, "c": 10.132}, "sites": [["Ag", "4c", 0.0047, 0.25, 0.0959], ["Ba", "4c", 0.2651, 0.25, 0.5464], ["Sc", "4c", 0.4837, 0.25, 0.838], ["S", "4c", 0.1073, 0.25, 0.8612], ["S", "4c", 0.136, 0.25, 0.2666], ["S", "4c", 0.4097, 0.25, 0.0684]], "relaxed_in": "r²SCAN", "starting_structure": "a calculated one from the Open Quantum Materials Database"}, "values": {"host_band_gap_eV": 1.88, "p_type_limit_above_valence_band_eV": -0.21, "n_type_limit_below_conduction_band_eV": 0.84, "growth_for_these_limits": "the best for each doping"}, "ground_state": {"method": "r²SCAN", "program": "our DFT code", "energy_above_hull_meV_per_atom": 22, "magnetic_order": "none"}, "notes_on_the_results": {"notes": ["Aligned by the mean electrostatic potential, HSE06's valence-band top lies 0.40 eV below r²SCAN's, and its conduction-band bottom 0.23 eV above r²SCAN's, whose gap is 1.26 eV with the supercell's settings. The chemical potentials are bounded by the crystal's competing phases, calculated in our DFT code with r²SCAN at 0 K. Any lower form of its own formula is ignored. These energies put the crystal 22 meV per atom above its competing phases of other formulas, which is within the functional's error, so it is taken as level with them, which narrows the chemical potentials' range or fixes them.", "p-type limit: −0.21 eV, counted from the valence-band top into the gap, and so inside the band. Only with the Fermi level there would interstitial Ag (+) cost nothing. By HSE06's edges that is too near the edge to tell whether p-type doping is hindered. This is with chemical potentials, counted from the elements at 0 K, of −0.17 eV for Ag, −4.89 eV for Ba, −5.52 eV for Sc and −0.08 eV for S, in equilibrium with solid BaAg₂S₂ from our own calculations, solid Ba₃Sc₂S₆ from our own calculations, solid BaAgSc₃S₆ from the Materials Project and solid Ba₂Ag₈S₇ from the Materials Project. The limit depends on how stable solid BaAg₂S₂ and solid Ba₃Sc₂S₆ really are, for which only a predicted structure was used.", "In that growth, with the Fermi level at the valence-band top, the formation energies, in the order in which the donors would pin it, are 0.21 eV for interstitial Ag (+), 0.57 eV for Sc on Ag (2+), 1.37 eV for interstitial Sc (3+), 1.08 eV for the S vacancy (2+), 1.79 eV for S on Ag (3+), 2.08 eV for Ag on S (3+), 0.75 eV for S on Ag (+), 4.20 eV for Sc on S (5+), 1.77 eV for S on Ag (2+, spin 1/2), 3.72 eV for Ba on S (4+), 0.93 eV for Sc on Ba (+), 4.23 eV for Sc on S (4+, spin 1/2), 2.53 eV for Ag on S (2+, spin 1/2), 3.89 eV for Ba on S (3+, spin 1/2), 4.53 eV for Sc on S (3+), 1.64 eV for the S vacancy (+, spin 1/2), 3.31 eV for interstitial Ba (2+), 1.74 eV for Ag on S (+), 1.90 eV for S on Ba (+, spin 1/2), 1.90 eV for S on Sc (+), 4.13 eV for Ba on S (2+), 5.43 eV for Sc on S (2+, spin 1/2), 2.94 eV for Ba on Ag (+) and 7.85 eV for Sc on S (+). Where a defect costs more at a greater charge, by these energies it never takes that charge with the Fermi level in the gap. Interstitial Ag (+) has 4 S at 2.45 to 2.56 Å.", "n-type limit: 0.84 eV, counted from the conduction-band bottom into the gap. With the Fermi level there, the Ag vacancy (−) costs nothing. This is with chemical potentials, counted from the elements at 0 K, of 0.00 eV for Ag, −4.56 eV for Ba, −5.01 eV for Sc and −0.42 eV for S, in equilibrium with elemental Ag, solid BaAg₂S₂ from our own calculations, solid Ba₃Sc₂S₆ from our own calculations and solid BaAgSc₃S₆ from the Materials Project.", "In that growth, with the Fermi level at the conduction-band bottom, the formation energies, in the order in which the acceptors would pin it, are −0.84 eV for the Ag vacancy (−), −1.41 eV for the Ba vacancy (2−), −1.37 eV for Ag on Sc (2−), −1.76 eV for the Sc vacancy (3−), −0.48 eV for Ag on Ba (−), −0.71 eV for the Sc vacancy (2−, spin 1/2), −0.28 eV for S on Sc (3−), −0.09 eV for Ag on Sc (−, spin 1/2), −0.18 eV for S on Ba (4−), −0.08 eV for S on Ba (2−), 0.10 eV for S on Ba (3−, spin 1/2), 0.71 eV for S on Sc (2−, spin 1/2), 0.39 eV for the Ba vacancy (−, spin 1/2), 0.65 eV for Ba on Sc (−), 1.33 eV for interstitial S (2−), 1.01 eV for S on Ba (−, spin 1/2), 1.23 eV for S on Sc (−) and 1.63 eV for interstitial S (−, spin 1/2). Where a defect costs more at a greater charge, by these energies it never takes that charge with the Fermi level in the gap. Around the Ag vacancy (−), its 4 nearest S (at first 2.50 to 2.76 Å away) move by up to 0.1 Å outwards and 0.1 Å inwards, and its 2 nearest Ag (at first 2.79 Å away) move about 0.25 Å inwards.", "S on Ba (2+), S on Sc (3+) and S on Sc (2+) are left out, since each doesn't hold that charge here, and takes electrons from the valence band or from distant atoms. The S vacancy (2−), the S vacancy (−), S on Sc (5−), S on Sc (4−), Ag on S (−), Ba on S (2−), Ba on S (−) and Sc on S (−) are left out, since each doesn't hold that charge here, and gives electrons to the conduction band or to distant atoms. Whether a defect holds a charge was tested only in PBEsol or r²SCAN, so a state that is left out might be held with the Fermi level between r²SCAN's band edge and HSE06's. The p-type limit lies beyond r²SCAN's own band edge, so such a state could pin the Fermi level sooner. A hole or an electron in a wide orbital that is made of a band's own states is taken to move with that band's edge from r²SCAN to HSE06. The formation energies above include that change, which is 0.40 eV for S on Ag (2+, spin 1/2), 0.40 eV for S on Ba (+, spin 1/2), 0.46 eV for Sc on S (+) and 0.40 eV for the Ba vacancy (−, spin 1/2)."]}, "run_times": {"this_property": ["Our DFT code, r²SCAN single point (24 atoms, 20 k-points): 15 s on 4 vCPUs (Intel Xeon).", "Our DFT code, HSE06 single point (24 atoms, 32 k-points): 2.3 min on 32 vCPUs (Intel Xeon).", "Our DFT code, r²SCAN single point with band energies (24 atoms, 63 k-points, bands at 4 k-points): 12 s on 16 vCPUs (Intel Xeon).", "Our DFT code, r²SCAN DFPT Γ-point phonons, permittivity and Born charges with their ground state (24 atoms, 48 k-points, further k-points of its own for the field's response): 4.8 min on 16 vCPUs (Intel Xeon).", "pydefect, finite-size charge corrections, 168 runs: 1 to 4 s each on 4 vCPUs, summing to 6.5 min.", "Its runs, timed or not, include those on the perfect crystal, and any on an element, but not those behind its hull of competing phases."]}}